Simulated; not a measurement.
{"formula": "SrF2", "space_group": "Fm-3m", "property": "relaxed structure and ground state", "method": {"name": "PBEsol", "program": "dft", "in_general": "The crystal is relaxed with density functional theory in a plane-wave PAW code, using PBEsol, a GGA functional, with spin. DFT starts from a learned potential's guess (PET-MAD or PET-OMat) where that lies near the starting structure, and from the starting structure too where the guess goes far. A few collinear magnetic orders are tried wherever a moment survives, and the relaxation keeps the starting symmetry unless such an order lowers it. All this is at 0 K, for perfectly ordered crystals, without zero-point energy, spin–orbit coupling, a Hubbard U or long-range dispersion forces."}, "structure": {"cell": {"a": 5.758}, "sites": [["Sr", "4a", 0, 0, 0], ["F", "8c", 0.25, 0.25, 0.25]], "relaxed_in": "PBEsol", "starting_structure": "a measured one from the Crystallography Open Database", "before_relaxation": {"space_group": "Fm-3m", "cell": {"a": 5.8}, "sites": [["Sr", "4a", 0, 0, 0], ["F", "8c", 0.25, 0.25, 0.25]]}}, "values": {"volume_Å3_per_atom": 15.91, "density_g_per_cm3": 4.37, "formation_energy_eV_per_atom": -3.955, "band_gap_eV": 6.9, "least_direct_gap_eV": 7.0, "magnetic_order": "none"}, "measured": ["Measured at an unlisted temperature: a = 5.800 Å (Wyckoff, Crystal Structures, volume 1, 1963; COD 9009043). The relaxed volume is 2.2% smaller."], "notes_on_the_results": {"notes": ["Relaxed SrF₂: space group Fm-3m, 3 atoms in the primitive cell, 15.91 Å³ per atom, 4.37 g/cm³", "Neighbours: Sr has 8 F at 2.49 Å [SrF₈ cube]. F has 4 Sr at 2.49 Å.", "Formation energy: −3.955 eV per atom, from fcc Sr (space group Fm-3m) and F₂ molecules.", "Magnetism: no moments survive from a start with parallel spins.", "Band gap (PBEsol): 6.90 eV, indirect, from X to Γ. The least direct gap is 7.00 eV, at Γ."]}, "run_times": {"this_calculation": ["PBEsol single point, 2 runs (3 atoms): 1 s (6×6×6 k-mesh, spin-polarised) and 1 s (9×9×9 k-mesh) on 4 vCPUs (Intel Xeon).", "PBEsol relaxation (3 atoms, 6×6×6 k-mesh, 4 steps): 2 s on 4 vCPUs (Intel Xeon).", "PBEsol single point with band energies, 2 runs (3 atoms, 6×6×6 k-mesh): 1 s (bands at 52 k-points) and 1 s (bands at 5 k-points) on 4 vCPUs (Intel Xeon).", "Together these used 24 vCPU-seconds."]}}